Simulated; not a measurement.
{"formula": "Na3Ac2NpTe6", "space_group": "C2/m", "property": "relaxed structure and formation energy", "method": {"name": "r²SCAN+rVV10", "program": "dft", "known_error": "On compounds of Pa to Cm in our tests, with or without rVV10, it missed over 50 measured formation enthalpies by 0.07 to 0.08 eV per atom and 147 volumes by 2.2% on average."}, "notes": ["A learned potential took the relaxation's first steps, and DFT finished it. No distortion of lower symmetry was looked for, except any that an order of spins or orbitals brings, so the crystal may be unstable against one.", "The values with spin–orbit coupling rest on a further run, with no atom moved and the spins started along c. All the others leave it out. With Pa to Cm we haven't tested the coupling's effect on the formation energy against measurement, and it can differ much between functionals and between programs.", "The hull is built from a list of measured and predicted phases of these elements, in the same method. Most of those were relaxed by a learned potential and then loosely by DFT, which in a few left the potential's cell as it was.", "In our tests the cohesive energies of Th to Cm missed by up to 1 eV per atom.", "A label such as Na1 counts that element's sites, in the structure's order.", "The formation energy is relative to bcc Na, fcc Ac, α-Np and trigonal Te.", "Our list of phases has no other structure of this formula, so none was compared.", "A partly filled 5f shell has several states in r²SCAN, and a calculation can end in one that is up to 0.1 eV per atom above the lowest, with another gap and another ranking of the magnetic orders.", "The moments on neptunium are the spins alone, without the orbital moment, which opposes the spin and is usually as large or larger. The real moments on neptunium, and their order, may be quite different, or they may vanish.", "Actinium and neptunium have no stable isotopes, so this crystal is radioactive.", "Its gap is called direct or indirect in the zone of the magnetic cell, which is twice as large as the crystal's primitive cell and folds its bands.", "With moments on an open 5f shell, the gap in r²SCAN+rVV10 was typically one to two thirds of HSE06's in our tests, both without spin–orbit coupling, which may narrow them.", "With spin–orbit coupling a gap in r²SCAN+rVV10 is usually too narrow, so it needn't be nearer the real one than the gap without.", "r²SCAN+rVV10 can choose the wrong magnetic order, or give one to a crystal that really has none."], "caution": "Some of these results are doubtful; see the notes after them.", "values": {"formation_energy_eV_per_atom": -1.541, "energy_above_hull_meV_per_atom": 5, "cohesive_energy_eV_per_atom": 4.13, "band_gap_eV": 1.42, "gap_is_direct": false, "least_direct_gap_eV": 1.47, "density_g_per_cm3": 6.01, "volume_Å3_per_atom": 35.16, "magnetic_order": "antiferromagnetic", "kind_of_order_is_decided_in_this_method": true, "net_moment_μB_per_formula_unit": 0.0, "formation_energy_with_spin_orbit_eV_per_atom": -1.518, "band_gap_with_spin_orbit_eV": 1.17, "dimensions_of_bonding": 3, "is_polar": false, "nearest_neighbours_Å": {"Np–Te": 3.19, "Na–Te": 3.23, "Ac–Te": 3.3}, "neighbours": {"Na1": "6 Te (2 at 3.25 and 4 at 3.35 Å) [NaTe₆ octahedron]", "Na2": "6 Te at 3.23 to 3.34 Å [NaTe₆ octahedron]", "Ac": "6 Te (3 at 3.30, 2 at 3.32 and 1 at 3.33 Å) [AcTe₆ octahedron]", "Np": "6 Te (2 at 3.19 and 4 at 3.20 Å) [NpTe₆ octahedron, angles 86 to 94°]", "Te1": "1 Np at 3.19 Å, 3 Na (2 at 3.23 and 1 at 3.34 Å) and 2 Ac at 3.30 Å", "Te2": "3 Na (1 at 3.25 and 2 at 3.26 Å) and 3 Ac (2 at 3.32 and 1 at 3.33 Å)", "Te3": "2 Np at 3.20 Å, 3 Na (1 at 3.24 and 2 at 3.35 Å) and 1 Ac at 3.30 Å"}, "lowest_mixture_of_other_formulas": [{"formula": "NaAcTe2", "space_group": "R-3m", "share_of_atoms": 0.667, "formation_energy_eV_per_atom": -1.651, "structure_is_by_analogy": true}, {"formula": "NaNpTe2", "space_group": "R-3m", "share_of_atoms": 0.333, "formation_energy_eV_per_atom": -1.338, "structure_is_from": "Alexandria"}], "energy_above_that_mixture_meV_per_atom": 5}, "structure": {"cell": {"a": 20.067, "b": 4.674, "c": 9.189, "beta": 101.76}, "sites": [["Na", "2a", 0, 0, 0], ["Na", "4i", 0.3325, 0, 0.666], ["Ac", "4i", 0.3348, 0, 0.17], ["Np", "2c", 0, 0, 0.5], ["Te", "4i", 0.1625, 0, 0.5748], ["Te", "4i", 0.1654, 0, 0.0864], ["Te", "4i", 0.4976, 0, 0.737]], "relaxed_in": "r²SCAN+rVV10", "before_relaxation": {"source": "a calculated one from the Alexandria database", "space_group": "C2/m", "cell": {"a": 20.275, "b": 4.687, "c": 9.301, "beta": 102.25}, "sites": [["Na", "2a", 0, 0, 0], ["Na", "4i", 0.3322, 0, 0.6656], ["Ac", "4i", 0.3349, 0, 0.1706], ["Np", "2c", 0, 0, 0.5], ["Te", "4i", 0.1611, 0, 0.5767], ["Te", "4i", 0.1661, 0, 0.0845], ["Te", "4i", 0.4985, 0, 0.731]]}}, "notes_on_the_results": {"notes": ["Through its 6 Te, Na1 shares edges with 6 Na, 4 Ac and 2 Np, and corners with 2 Ac and 4 Np. Through its 6 Te, Na2 shares edges with 6 Na, 4 Ac and 2 Np, and corners with 5 Ac and 1 Np. Through its 6 Te, Ac shares edges with 6 Na, 4 Ac and 2 Np, and corners with 6 Na. Through its 6 Te, Np shares edges with 6 Na, 4 Ac and 2 Np, and corners with 6 Na.", "Its band edges weren't searched for again with spin–orbit coupling, so its gap with that may be too wide."]}, "run_times": {"relaxation_and_ground_state": ["The learned potential PET-OMat, first guess at the structure, which DFT may not use (12 atoms): 9 s on 4 vCPUs (Intel Xeon).", "r²SCAN+rVV10 single point, 5 runs (12 atoms, spin-polarised): from 42 s (20 k-points, light settings) to 9.1 min (25 k-points) on 4 vCPUs (Intel Xeon), summing to 13 min.", "r²SCAN+rVV10 single point, 7 runs (spin-polarised, light settings): from 18 s (12 atoms, 36 k-points) to 63 s (24 atoms, 12 k-points) on 16 vCPUs, summing to 4.6 min.", "r²SCAN+rVV10 relaxation, 2 runs (12 atoms, spin-polarised): 5.4 min (25 k-points, 9 steps) and 5.6 min (96 k-points, 3 steps) on 16 vCPUs (Intel Xeon).", "r²SCAN+rVV10 relaxation (24 atoms, 48 k-points, spin-polarised, 4 steps): 55 min on 32 vCPUs (Intel Xeon).", "r²SCAN+rVV10 relaxation, with its SCF unconverged (24 atoms, 48 k-points, spin-polarised, 3 steps): 17 min on 16 vCPUs (Intel Xeon).", "r²SCAN+rVV10 single point with band energies, 4 runs (24 atoms, spin-polarised): from 2.7 min (8 k-points, bands at 12 k-points) to 8.2 min (48 k-points, bands at 59 k-points) on 16 vCPUs (Intel Xeon), summing to 25 min.", "r²SCAN+rVV10+SOC single point with band energies (24 atoms, 8 k-points, bands at 12 k-points): 23 min on 16 vCPUs (Intel Xeon).", "Together these used 52 vCPU-hours."]}}